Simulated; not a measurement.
{"formula": "YbMoO4Cl", "space_group": "P-1", "property": "band gap", "method": {"name": "HSE06, without phonons or spin–orbit coupling", "program": "dft", "known_error": "We have no test on such magnets, and in our tests on 44 magnetic insulators of 3d metals HSE06 missed the measured gap by 0.7 eV on average."}, "notes": ["The least direct gap is taken within one spin.", "Spin–orbit coupling, which is left out, splits a partly filled f shell, and may change this gap markedly.", "Coordinates of k are in the reciprocal axes of the conventional cell.", "The remaining notes are on the crystal's structure and ground state.", "r²SCAN binds trivalent Yb too weakly, by about 0.6 eV for each Yb atom beyond its usual error, and divalent YbCl₂ by 0.4, in our tests against measurement. It also puts Yb's filled 4f levels too high, which narrows the gap of a compound of divalent Yb or closes it.", "r²SCAN can choose the wrong magnetic order, or give one to a crystal that really has none."], "caution": "The crystal's structure or ground state is in some doubt; see the notes after the results.", "structure": {"cell": {"a": 5.9, "b": 6.506, "c": 6.856, "alpha": 73.89, "beta": 77.69, "gamma": 70.92}, "sites": [["Yb", "2i", 0.2424, 0.2006, 0.3657], ["Mo", "2i", 0.3815, 0.356, 0.7643], ["O", "2i", 0.0944, 0.5201, 0.6989], ["O", "2i", 0.3608, 0.251, 0.0292], ["O", "2i", 0.4197, 0.4775, 0.3077], ["O", "2i", 0.475, 0.1312, 0.63], ["Cl", "2i", 0.0007, 0.9652, 0.2716]], "relaxed_in": "r²SCAN", "starting_structure": "a calculated one from the Materials Project"}, "values": {"band_gap_eV": 3.53, "gap_type": "between opposite spins", "valence_top_at": "zone-boundary point k = (0, 0.5, 0)", "conduction_bottom_at": "Γ", "least_direct_gap_eV": 3.58, "least_direct_gap_at": "Γ", "band_gap_with_spin_orbit_eV": null}, "ground_state": {"method": "r²SCAN", "program": "dft", "energy_above_hull_meV_per_atom": 0, "band_gap_eV": 0.6, "band_gap_with_spin_orbit_eV": 0.59, "magnetic_order": "ferromagnetic", "kind_of_order_is_decided_in_this_method": false}, "notes_on_the_results": {"notes": ["The valence top is in the majority spin, and the conduction bottom in the other.", "HSE06 with spin–orbit coupling isn't set up here for magnets. The change that the coupling makes in r²SCAN would leave a gap of 3.52 eV, but what it does to this partly filled shell there needn't hold in HSE06.", "The remaining notes are on the crystal's structure and ground state.", "The crystal's relaxation began in space group C2/m with 14 atoms in the primitive cell, and didn't keep that symmetry.", "Learned potentials relaxed some other structures of this formula and put them higher, and DFT didn't calculate them, so one may still be lower.", "The magnetic order is undecided, since the lowest states are too close to rank with confidence."]}, "run_times": {"this_property": ["HSE06 single point with band energies (14 atoms, 36 k-points, bands at 11 k-points, spin-polarised): 11 min on 16 vCPUs (AMD EPYC)."]}}